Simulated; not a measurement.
{"material": "amorphous SiO₂/largely crystalline HfO₂ with an oxide layer of 50% Na and 50% Zr", "family": "dipole layers between amorphous silica and largely crystalline hafnia", "design": {"dopant": "Zr", "codopant": "Na", "share": 50}, "added_cations_1e14_per_cm2": {"Na": 3.63, "Zr": 3.63}, "method": "Learned potentials made this structure. NEP89 quenched the two films, and PET-MAD relaxed them, and then, with every mass set to 25 u, melted the middle of the stack at 5000 K, held it at 3200 K for 4.5 ps, cooled it to 1400 K in 9 ps and then to 100 K, and relaxed it. r²SCAN at 500 eV (PAW, Γ point, dipole correction) then relaxed it for up to 12 steps, towards 0.12 eV/Å. Atoms tagged 0 stayed where the potentials put them, and those tagged 2 moved as one body. The undoped stacks' and crystalline oxides' values were calculated beforehand in the DFT code, with the same PAW files. A threshold shift is the vacuum step of a blank, which is the same stack with a layer of HfO₂, less this stack's.", "check_against_measurements": "This method missed its check: for six elements, differences between mean shifts were 0.32 V off, where 0.25 was allowed and predicting no change gives 0.44. That supports a large change's direction, and not its size. The other quantities are unchecked. No measured shift was compared for Na. No measured shift was compared for Zr.", "limits": "There is no silicon channel, gate metal or fixed charge, and the layer was put at the interface by hand. The potentials have no explicit long-range electrostatics. PET-MAD's energies favour large dipoles more than r²SCAN's do, so it probably exaggerates differences between layers. The slab's free faces can set its gap. The melt's height is fixed by an assumed volume for each oxide, which the added thickness mostly repeats.", "note": "This is one small glass. Its step scatters from glass to glass by 0.6 to 1.2 V, depending on the layer, so only the mean of many is a prediction. A state's shares are as the DFT code divides it among the atoms, and another division would give other shares.", "zero_of_the_shifts": "The blank only adds HfO₂ to HfO₂, which should shift nothing, yet its vacuum step lies 0.26 ± 0.05 V from that of the stack with no layer, for an unknown cause. So the zero of these shifts is unsure by about that much, and those from the blank were mostly more negative than the measured ones.", "threshold_shift_of_all_cells_V": {"mean": -0.966, "standard_error": 0.083, "cells": 127, "mean_from_the_stack_with_no_layer": -0.701}, "r2SCAN": {"vacuum_step_hafnia_less_silica_eV": -1.344, "slab_gap_eV": 4.22, "highest_filled_state_shares": {"Si": 0.0, "O": 0.93, "Hf": 0.04, "Zr": 0.01, "Na": 0.01}, "lowest_empty_state_shares": {"Si": 0.0, "O": 0.48, "Hf": 0.34, "Zr": 0.17, "Na": 0.01}, "threshold_shift_V": -0.451, "largest_force_left_eV_per_angstrom": 0.143, "dopants": {"Na": {"effective_coordination_number": 4.37, "oxygen_bond_angstrom": 2.393, "share_of_its_oxygens_on_Si": 0.53, "share_of_its_oxygens_on_Hf": 0.53}, "Zr": {"effective_coordination_number": 5.08, "oxygen_bond_angstrom": 2.075, "share_of_its_oxygens_on_Si": 0.25, "share_of_its_oxygens_on_Hf": 0.75}}, "Si_O_Si_bridges": 45, "oxygens_on_one_Si": 7, "O_O_bonds": 0}, "structure_from_the_learned_potentials": {"cell_angstrom": [10.5, 10.5, 28.0], "elements": "Si O O Si O O Si O O O O O O O O O O O Si Si O Si O O O O Si Si O O Si O O Si Si O Si O Si Si O O O O Si Si O O O O O O O Si Si O O O Si Si Si O O Si O O O Si O O O Si O O O O Hf O O O O Hf O O O O Hf O O O O O O Hf O Hf O O Hf O O O O Hf Hf Hf Hf Hf O Hf Hf Hf Hf O Hf Hf Hf O Hf O O O O Hf O Hf O O O O O O O O O O Hf O O Hf O Hf O O Zr Na Na Na Zr O O Zr O O O O O Zr O O Na O", "tags": "001001101000110110010000100110111011001001111000011011011100100101110101111211211112112222121222212212221121211121221122111221112212122211222112111111111111111111", "positions_angstrom": [[9.808, 4.388, 5.844], [6.827, 3.411, 7.638], [6.447, 9.242, 10.874], [0.954, 9.727, 6.291], [6.502, 7.398, 5.295], [4.715, 6.888, 9.868], [3.032, 4.524, 9.064], [2.878, 5.903, 8.2], [8.326, 7.681, 9.659], [0.759, 0.532, 5.306], [5.803, 4.938, 5.847], [9.678, 7.114, 7.299], [3.421, 4.886, 10.629], [8.364, 3.199, 11.827], [9.866, 4.404, 7.458], [2.725, 8.213, 8.811], [0.388, 0.753, 11.7], [4.779, 7.23, 7.132], [6.358, 0.833, 6.279], [10.132, 10.277, 10.684], [8.28, 4.0, 5.45], [10.03, 7.358, 5.736], [0.396, 3.266, 5.351], [7.738, 0.859, 7.178], [6.424, 4.083, 10.164], [0.888, 8.255, 5.61], [6.811, 3.658, 6.041], [7.844, 8.464, 11.013], [4.162, 10.316, 11.033], [4.859, 0.7, 6.995], [0.179, 4.86, 8.82], [3.961, 5.748, 12.713], [5.734, 2.839, 12.436], [3.263, 0.778, 7.43], [5.803, 3.23, 8.92], [2.239, 7.151, 11.102], [3.914, 7.117, 8.475], [10.159, 9.804, 7.313], [5.185, 9.393, 11.912], [6.037, 6.415, 6.49], [4.265, 3.652, 8.456], [9.404, 5.598, 12.343], [5.544, 1.747, 9.595], [1.53, 3.938, 8.932], [3.788, 6.54, 11.24], [0.844, 1.93, 6.156], [7.196, 6.24, 7.649], [6.655, 10.052, 5.298], [10.175, 5.834, 5.169], [3.398, 2.281, 11.227], [0.568, 6.429, 9.238], [2.39, 1.992, 6.719], [0.636, 9.042, 10.169], [4.111, 1.234, 10.244], [7.415, 8.677, 5.692], [8.963, 9.512, 11.531], [9.632, 4.432, 9.966], [3.121, 0.935, 9.006], [9.21, 0.554, 7.825], [8.287, 7.394, 8.067], [9.664, 4.171, 11.549], [6.299, 2.237, 5.434], [8.869, 8.301, 5.048], [1.479, 7.698, 9.755], [10.222, 1.77, 7.356], [7.651, 7.537, 12.312], [6.819, 5.134, 12.573], [6.836, 3.746, 11.714], [7.6, 8.695, 7.335], [9.286, 0.436, 9.44], [2.43, 9.941, 6.959], [8.004, 6.136, 13.002], [6.298, 10.291, 19.058], [9.675, 5.071, 19.284], [0.398, 3.449, 15.169], [6.274, 8.722, 22.941], [0.622, 2.037, 13.458], [4.662, 3.901, 14.92], [2.776, 8.724, 22.943], [2.549, 2.97, 13.903], [6.058, 6.341, 17.219], [0.928, 6.013, 18.754], [10.234, 2.353, 17.891], [4.52, 6.319, 20.938], [9.462, 6.246, 17.104], [4.209, 7.888, 18.579], [4.519, 2.321, 22.514], [9.772, 6.283, 22.899], [1.022, 9.043, 21.129], [2.772, 3.469, 22.952], [2.756, 10.226, 19.282], [6.27, 1.028, 22.885], [2.778, 2.164, 18.442], [2.773, 10.158, 21.409], [1.015, 1.073, 20.93], [6.274, 10.159, 21.412], [4.518, 1.068, 20.929], [6.833, 8.633, 15.592], [9.774, 10.163, 21.415], [9.774, 8.726, 22.947], [1.213, 4.73, 17.244], [4.523, 9.041, 21.123], [8.023, 1.072, 20.933], [4.524, 7.575, 22.519], [1.082, 1.183, 18.756], [8.235, 9.898, 18.599], [1.02, 2.321, 22.519], [7.908, 5.876, 18.529], [6.267, 3.47, 22.942], [9.897, 3.941, 16.807], [0.072, 10.305, 15.434], [3.619, 7.365, 14.162], [8.025, 7.575, 22.52], [6.221, 5.009, 19.322], [6.271, 4.909, 21.418], [2.771, 4.91, 21.425], [4.489, 5.956, 18.792], [1.282, 7.746, 18.004], [1.023, 7.577, 22.524], [9.77, 1.03, 22.89], [8.202, 6.296, 14.577], [3.937, 4.789, 17.202], [10.037, 8.506, 14.823], [9.772, 4.913, 21.426], [8.026, 6.321, 20.937], [2.55, 4.196, 15.665], [3.925, 8.141, 16.021], [1.306, 10.456, 17.088], [8.023, 3.795, 21.132], [8.026, 9.044, 21.127], [2.691, 5.294, 19.381], [2.773, 6.282, 22.896], [9.978, 10.292, 19.345], [2.768, 1.028, 22.88], [1.022, 3.796, 21.137], [6.276, 6.279, 22.89], [2.704, 9.032, 17.638], [9.554, 1.138, 14.395], [4.518, 3.792, 21.127], [8.021, 2.323, 22.519], [9.77, 3.472, 22.952], [4.501, 1.171, 18.666], [7.842, 4.253, 17.106], [1.018, 6.324, 20.942], [5.752, 4.13, 16.568], [3.881, 0.403, 14.784], [2.14, 9.828, 12.132], [0.578, 6.792, 13.568], [3.894, 3.655, 12.604], [4.458, 7.925, 12.137], [2.403, 5.877, 14.838], [8.623, 7.749, 15.954], [5.523, 2.476, 17.603], [2.175, 8.373, 13.746], [4.412, 10.311, 17.166], [7.76, 7.976, 18.215], [8.903, 9.932, 16.765], [5.65, 8.514, 17.113], [1.598, 0.526, 14.343], [5.407, 9.98, 13.359], [7.584, 10.468, 13.725], [0.498, 3.566, 12.13]]}, "structure_after_r2SCAN": {"cell_angstrom": [10.5, 10.5, 28.0], "elements": "Si O O Si O O Si O O O O O O O O O O O Si Si O Si O O O O Si Si O O Si O O Si Si O Si O Si Si O O O O Si Si O O O O O O O Si Si O O O Si Si Si O O Si O O O Si O O O Si O O O O Hf O O O O Hf O O O O Hf O O O O O O Hf O Hf O O Hf O O O O Hf Hf Hf Hf Hf O Hf Hf Hf Hf O Hf Hf Hf O Hf O O O O Hf O Hf O O O O O O O O O O Hf O O Hf O Hf O O Zr Na Na Na Zr O O Zr O O O O O Zr O O Na O", "tags": "001001101000110110010000100110111011001001111000011011011100100101110101111211211112112222121222212212221121211121221122111221112212122211222112111111111111111111", "positions_angstrom": [[9.808, 4.388, 5.844], [6.827, 3.411, 7.638], [6.419, 9.061, 10.822], [0.954, 9.727, 6.291], [6.502, 7.398, 5.295], [4.705, 6.9, 9.877], [3.026, 4.511, 9.049], [2.878, 5.903, 8.2], [8.354, 7.602, 9.656], [0.759, 0.532, 5.306], [5.803, 4.938, 5.847], [9.678, 7.114, 7.299], [3.398, 4.9, 10.606], [8.406, 2.971, 11.751], [9.866, 4.404, 7.458], [2.706, 8.187, 8.838], [0.463, 0.6, 11.586], [4.779, 7.23, 7.132], [6.358, 0.833, 6.279], [10.096, 10.164, 10.643], [8.28, 4.0, 5.45], [10.03, 7.358, 5.736], [0.396, 3.266, 5.351], [7.738, 0.859, 7.178], [6.451, 3.997, 10.129], [0.888, 8.255, 5.61], [6.811, 3.658, 6.041], [7.834, 8.333, 11.014], [4.242, 10.347, 11.086], [4.859, 0.7, 6.995], [0.181, 4.783, 8.823], [4.066, 5.724, 12.661], [5.79, 2.561, 12.279], [3.263, 0.778, 7.43], [5.796, 3.189, 8.888], [2.195, 7.118, 11.14], [3.914, 7.117, 8.475], [10.159, 9.804, 7.313], [5.242, 9.357, 11.915], [6.037, 6.415, 6.49], [4.265, 3.652, 8.456], [9.361, 5.38, 12.338], [5.559, 1.687, 9.505], [1.547, 3.889, 8.89], [3.778, 6.52, 11.222], [0.844, 1.93, 6.156], [7.196, 6.24, 7.649], [6.655, 10.052, 5.298], [10.175, 5.834, 5.169], [3.427, 2.32, 11.115], [0.562, 6.344, 9.242], [2.39, 1.992, 6.719], [0.555, 8.921, 10.106], [4.146, 1.212, 10.219], [7.415, 8.677, 5.692], [8.933, 9.409, 11.52], [9.656, 4.308, 9.957], [3.137, 0.856, 9.01], [9.21, 0.554, 7.825], [8.287, 7.394, 8.067], [9.685, 3.977, 11.526], [6.299, 2.237, 5.434], [8.869, 8.301, 5.048], [1.449, 7.622, 9.742], [10.222, 1.77, 7.356], [7.637, 7.338, 12.26], [6.788, 4.89, 12.496], [6.887, 3.513, 11.629], [7.6, 8.695, 7.335], [9.244, 0.379, 9.433], [2.43, 9.941, 6.959], [7.942, 5.918, 12.951], [6.526, 9.791, 18.705], [9.901, 4.56, 19.01], [0.472, 3.103, 15.043], [6.505, 8.184, 22.676], [0.763, 1.794, 13.351], [4.841, 3.621, 14.678], [3.007, 8.187, 22.678], [2.649, 2.882, 13.737], [6.338, 6.017, 17.115], [1.16, 5.574, 18.536], [10.368, 1.801, 17.731], [4.751, 5.782, 20.674], [9.66, 5.829, 16.903], [4.418, 7.481, 18.416], [4.75, 1.784, 22.25], [10.003, 5.745, 22.635], [1.253, 8.506, 20.865], [3.003, 2.932, 22.687], [2.968, 9.74, 19.026], [6.501, 0.491, 22.621], [2.982, 1.705, 18.221], [3.004, 9.621, 21.144], [1.246, 0.536, 20.665], [6.505, 9.622, 21.148], [4.749, 0.531, 20.664], [7.12, 8.513, 15.618], [10.004, 9.626, 21.151], [10.005, 8.189, 22.682], [1.408, 4.226, 17.106], [4.754, 8.504, 20.859], [8.254, 0.535, 20.668], [4.755, 7.038, 22.254], [1.315, 0.661, 18.476], [8.57, 9.582, 18.211], [1.251, 1.784, 22.255], [8.12, 5.5, 18.324], [6.498, 2.932, 22.678], [10.048, 3.471, 16.738], [0.57, 9.694, 14.988], [3.597, 7.216, 14.132], [8.256, 7.038, 22.255], [6.437, 4.525, 19.067], [6.502, 4.372, 21.154], [3.002, 4.373, 21.16], [4.717, 5.556, 18.574], [1.563, 7.243, 17.681], [1.254, 7.04, 22.26], [10.001, 0.493, 22.625], [7.995, 6.009, 14.534], [4.162, 4.456, 16.951], [10.05, 8.019, 14.394], [10.003, 4.375, 21.161], [8.257, 5.784, 20.673], [2.691, 3.939, 15.51], [4.276, 7.675, 15.888], [1.601, 10.008, 16.773], [8.254, 3.258, 20.868], [8.257, 8.507, 20.862], [2.928, 4.837, 19.136], [3.004, 5.745, 22.631], [10.258, 9.729, 19.094], [2.999, 0.49, 22.616], [1.252, 3.259, 20.873], [6.506, 5.742, 22.625], [2.952, 8.572, 17.358], [9.895, 0.61, 14.245], [4.749, 3.255, 20.862], [8.252, 1.786, 22.255], [10.001, 2.935, 22.687], [4.711, 0.748, 18.405], [8.018, 3.844, 16.899], [1.249, 5.786, 20.677], [5.968, 3.77, 16.33], [4.222, 0.46, 14.698], [2.24, 9.608, 12.064], [0.71, 6.408, 13.248], [4.052, 3.586, 12.539], [4.31, 7.982, 12.158], [2.463, 5.65, 14.73], [8.84, 7.39, 15.768], [5.685, 2.051, 17.257], [2.087, 8.34, 14.131], [4.597, 9.917, 16.926], [8.077, 7.631, 18.058], [9.437, 9.415, 16.493], [5.96, 8.205, 17.115], [1.967, 0.382, 14.048], [5.64, 9.875, 13.34], [7.849, 10.037, 13.834], [0.532, 3.415, 12.102]]}, "run_times": ["melt and quench of 2 cells with the learned potential PET-MAD, 64 runs (162 atoms): 2,088 to 6,656 s each on 4 vCPUs (AMD EPYC, Intel Xeon).", "r²SCAN relaxation, 127 runs (162 atoms): 109 to 982 s each on 16 vCPUs (AMD EPYC, Intel Xeon).", "HSE06 single point, 4 runs (162 atoms): 477 to 1,001 s each on 16 vCPUs (AMD EPYC, Intel Xeon)."]}